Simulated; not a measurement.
{"formula": "CdBiSb", "space_group": "P1", "property": "band gap", "method": {"name": "HSE06, without phonons or spin–orbit coupling, but for the values that name the coupling", "program": "dft", "known_error": "In our tests HSE06 closed several narrow gaps, of up to 0.3 eV, and an optical one of 0.75 eV. A zero can also be false where the real crystal has a lower symmetry."}, "values": {"band_gap_eV": 0.0, "band_gap_with_spin_orbit_eV": 0.0}, "structure": {"cell": {"a": 4.249, "b": 6.438, "c": 6.906, "alpha": 103.76, "beta": 108.59, "gamma": 89.9}, "sites": [["Cd", "1a", 0, 0, 0], ["Cd", "1a", 0.0115, 0.4895, 0.0094], ["Bi", "1a", 0.3583, 0.1824, 0.6916], ["Bi", "1a", 0.3751, 0.6608, 0.6981], ["Sb", "1a", 0.6608, 0.0503, 0.3289], ["Sb", "1a", 0.6674, 0.6073, 0.3342]], "relaxed_in": "r²SCAN+rVV10", "starting_structure": "a calculated one from the Alexandria database"}, "ground_state": {"method": "r²SCAN+rVV10", "program": "dft", "energy_above_hull_meV_per_atom": 116, "band_gap_eV": 0.0, "band_gap_with_spin_orbit_eV": 0.0, "magnetic_order": "none"}, "notes_on_the_results": {"notes": ["When HSE06 is made self-consistent with spin–orbit coupling, there is still no gap."]}, "run_times": {"this_property": ["HSE06 single point with band energies (6 atoms, 96 k-points, bands at 12 k-points): 3.6 min on 16 vCPUs (AMD EPYC).", "r²SCAN+SOC single point with band energies (6 atoms, 168 k-points, with a search for the band edges over many further k-points): 69 s on 16 vCPUs (AMD EPYC).", "HSE06+SOC single point with band energies (6 atoms, 96 k-points, bands at 5 k-points): 1.9 h on 16 vCPUs (AMD EPYC).", "r²SCAN single point (6 atoms, 60 k-points): 14 s on 4 vCPUs (AMD EPYC).", "r²SCAN single point (6 atoms, 560 k-points): 27 s on 16 vCPUs (AMD EPYC).", "r²SCAN single point with band energies (6 atoms, 288 k-points, bands at 729 k-points): 35 s on 16 vCPUs (AMD EPYC).", "Together these used 32 vCPU-hours."]}}